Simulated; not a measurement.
{"formula": "BiCdO2I", "space_group": "P2_1/m", "property": "spin–orbit splittings at the band edges", "method": {"name": "r²SCAN with spin–orbit coupling", "program": "dft", "known_error": "In our tests on 11 semiconductors with no atom heavier than tellurium, r²SCAN's split-off energies were typically 5% under the measured ones (in Carrier and Wei, arXiv:cond-mat/0403409), while its gaps are usually too narrow, and its spin splittings have had only one test against measurement (Sakano et al., arXiv:1205.3005)."}, "notes": ["The bands, and so the gap, were made self-consistent with spin–orbit coupling, with no atom moved.", "The crystal has an inversion, which with time reversal keeps every level twofold, so no band's spins are split.", "Coordinates of k are in the reciprocal axes of the conventional cell.", "The remaining notes are on the crystal's structure and ground state.", "Without spin–orbit coupling, a wide gap in r²SCAN+rVV10 of an oxide of Bi is typically within about 10% of the measured edge of absorption.", "With spin–orbit coupling a gap in r²SCAN+rVV10 is usually too narrow, so it needn't be nearer the real one than the gap without."], "structure": {"cell": {"a": 6.829, "b": 4.211, "c": 7.692, "beta": 98.95}, "sites": [["Bi", "2e", 0.1666, 0.25, 0.3989], ["Cd", "2e", 0.1344, 0.25, 0.8962], ["O", "2e", -0.0095, 0.25, 0.1426], ["O", "2e", 0.9625, 0.25, 0.5976], ["I", "2e", 0.5173, 0.25, 0.7877]], "relaxed_in": "r²SCAN+rVV10", "starting_structure": "a calculated one from the Alexandria database"}, "values": {"r²SCAN_gap_without_the_coupling_eV": 2.57, "r²SCAN_gap_with_the_coupling_eV": 2.35, "valence_top_at": "zone-boundary point k = (0.5, 0, −0.5)", "conduction_bottom_at": "zone-boundary point k = (0, 0, 0.5)", "valence_spin_splitting_meV": 0, "valence_spin_splitting_coefficient_α_eV_Å": 0, "conduction_spin_splitting_meV": 0, "conduction_spin_splitting_coefficient_α_eV_Å": 0}, "measured": ["Measured on CdBiO2I (alloy, I4/mmm): band gap 2.52 eV (nanostructure, optical absorption edge)."], "ground_state": {"method": "r²SCAN+rVV10", "program": "dft", "energy_above_hull_meV_per_atom": 20, "magnetic_order": "none"}, "notes_on_the_results": {"notes": ["Without the coupling, neither edge is a threefold level that lies clear of the other bands, so no split-off energy is given.", "The remaining notes are on the crystal's structure and ground state.", "The crystal lies 20 meV per atom above another structure of this formula, one from our own calculations in space group C2/m."]}, "run_times": {"this_property": ["r²SCAN single point, 2 runs (10 atoms): 5 s (48 k-points) and 12 s (180 k-points) on 4 vCPUs (AMD EPYC).", "r²SCAN single point with band energies (10 atoms, 48 k-points, bands at 115 k-points): 9 s on 16 vCPUs (Intel Xeon).", "r²SCAN single point with band energies, 3 runs (10 atoms, 48 k-points): from 7 s (bands at 15 k-points) to 19 s (bands at 35 k-points) on 4 vCPUs, summing to 43 s.", "r²SCAN+SOC single point with band energies (10 atoms, 48 k-points, with a search for the band edges over many further k-points): 14 s on 16 vCPUs (Intel Xeon).", "Together these used 10 vCPU-minutes."]}}